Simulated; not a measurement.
{"formula": "AgGa9Al2", "space_group": "C2/m", "property": "plasma frequency and Fermi velocity", "method": {"name": "r²SCAN", "program": "The DFT code and BoltzTraP2 26.3.1", "known_error": "In our tests on 28 metals, its plasma frequencies missed the measured ones by 13% in the median and were mostly too high, most of all in the magnets Fe and FeSn, at 1.7 and 2.6 times the measured."}, "notes": ["BoltzTraP2 interpolated the bands from 5662 irreducible k-points. The sums over the Fermi surface are at 300 K, without spin–orbit coupling. The plasma frequency is Drude's, unscreened. All electrons are taken to have one mean free path λ, which isn't calculated. Correlations that make electrons heavier are left out."], "structure": {"cell": {"a": 8.455, "b": 6.504, "c": 8.159, "beta": 106.11}, "sites": [["Ag", "2a", 0, 0, 0], ["Ga", "2b", 0, 0.5, 0], ["Ga", "4f", 0.25, 0.25, 0.5], ["Ga", "4i", 0.5012, 0, 0.3347], ["Ga", "8j", 0.2505, 0.2488, 0.1668], ["Al", "4i", 0.0021, 0, 0.3318]], "relaxed_in": "r²SCAN", "starting_structure": "a calculated one from the Alexandria database"}, "values": {"plasma_frequency_eV": 8.4, "rms_fermi_velocity_1e5_m_per_s": 12.4, "resistivity_times_mean_free_path_1e-16_ohm_m2": 9.13, "lowest_plasma_frequency_eV": 7.28, "highest_plasma_frequency_eV": 8.97, "resistivity_times_mean_free_path_along_best_axis_1e-16_ohm_m2": 8.01, "resistivity_times_mean_free_path_along_worst_axis_1e-16_ohm_m2": 11.8}, "ground_state": {"method": "r²SCAN", "program": "dft", "energy_above_hull_meV_per_atom": 120, "magnetic_order": "none"}, "notes_on_the_results": {"notes": ["The plasma frequency is 8.97 eV at 20° from a, 8.86 along b and 7.28 at 20° from the normal to the ab plane, with a root mean square of 8.40. On their own k-mesh, these sums have 0.31 states per eV and atom at the Fermi level.", "The resistivity times λ is 8.01 × 10⁻¹⁶ Ω m² at 15° from [10−1], 8.38 along b and 11.8 at 17° from [101], with a harmonic mean of 9.13."]}, "run_times": {"this_property": ["r²SCAN single point with band energies, 13 runs (12 atoms, 192 k-points): from 14 s (bands at 277 k-points) to 38 s (bands at 1,416 k-points) on 16 vCPUs, summing to 5.5 min.", "BoltzTraP2, band interpolation and Boltzmann transport, 4 runs (12 atoms, 8 bands): from 15 s (115 irreducible k-points) to 31 s (1,957 irreducible k-points) on 4 vCPUs (AMD EPYC), summing to 80 s.", "BoltzTraP2, band interpolation and Boltzmann transport (12 atoms, 8 bands, 5,662 irreducible k-points): 92 s on 32 vCPUs (AMD EPYC).", "Together these used 2.4 vCPU-hours."]}}